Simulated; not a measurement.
{"formula": "Nb6Mo2Ga", "space_group": "P-3m1", "property": "Bader charges", "method": {"name": "r²SCAN, with Bader's analysis of the density", "program": "our DFT code", "known_error": "In our tests on over 100 crystals, our DFT code's and VASP's mean charges of an element differed by 0.01 e in the median, and by about 0.3 e at most, in perchlorates, where our DFT code's match a calculation with all the electrons."}, "notes": ["Sites are numbered by element in the order of the structure's list, and are given only where an element's atoms differ by 0.05 e or more.", "A Bader charge is not an oxidation state: in a salt it's usually smaller, and in an alloy it also counts how the atoms share the space.", "Our own script averages the atoms' charges, and gives any maximum of the density on a bond between two like atoms of a non-metal or metalloid to those atoms.", "Electrons between the atoms, as in an electride, count as an atom's unless the density has a maximum there."], "structure": {"cell": {"a": 4.565, "c": 8.526}, "sites": [["Nb", "2c", 0, 0, 0.3253], ["Nb", "2d", "1/3", "2/3", 0.1154], ["Nb", "2d", "1/3", "2/3", 0.4496], ["Mo", "2d", "1/3", "2/3", 0.7882], ["Ga", "1a", 0, 0, 0]], "relaxed_in": "r²SCAN", "starting_structure": "a calculated one from the Alexandria database"}, "values": {"mean_charges_e": {"Nb": 0.36, "Mo": -0.75, "Ga": -0.67}, "charges_of_unlike_sites_e": {"Nb1": 0.37, "Nb2": 0.56, "Nb3": 0.15}, "mean_basin_volumes_Å3": {"Nb": 16.4, "Mo": 19.4, "Ga": 16.7}}, "ground_state": {"method": "r²SCAN", "program": "our DFT code", "energy_above_hull_meV_per_atom": 61, "magnetic_order": "none"}, "run_times": {"this_property": ["Our DFT code, r²SCAN single point with Bader charges (9 atoms, 726 k-points): 34 s on 4 vCPUs (AMD EPYC)."]}}